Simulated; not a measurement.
{"material": "amorphous Hf₂P₂O₉ on 4H-SiC", "family": "amorphous insulators on GaN and silicon carbide", "design": {"channel": "4H-SiC", "host": "P", "guest": "Hf", "share": 0.5, "nitrogen": 0}, "what": "one cell of amorphous Hf₂P₂O₉", "formula": "Hf16O72P16", "method": "Quenched from the melt with the learned potential PET-MAD, which also gave the vibrations, and relaxed with its cell in r²SCAN (our DFT code). The gap with vibrations is from one snapshot, so its difference from the gap at rest is noisy. A gap is at Γ. It passes over one filled level for every 20 anions, and up to as many empty ones that are spread over fewer than ten atoms. The optical permittivity is from r²SCAN in VASP.", "check_against_measurements": {"summary": "Barriers for holes were compared with 18 photoemission values from three groups, mostly of simple oxides on GaN. A change of insulator within one group's values was 0.63 eV off, against 1.03 eV for predicting no change, but among the metal oxides alone it was hardly better than predicting no change. Barriers for electrons failed the same check (1.6 eV off, no better than no change), and oxynitrides, the interface's own dipole and the other properties are unchecked.", "properties": {"barrier for holes": {"bar": "missed, with an error in a change of 0.63 eV, where 0.5 was allowed and predicting no change gives 1.03", "least_change_taken_as_resolved": "0.65 eV"}}, "failed": {"barrier for electrons": "an error in a change of 1.63 eV, against a bar of 0.50 and 1.60 for predicting no change"}}, "known_limit": "Against 12 measured cases on GaN and SiC, ten of this method's conduction edges were within about 0.8 eV, as often high as low. MgO's was about 3 eV too low, and that of an oxide of Al and Ti 1.5 eV too high. So a change in the barrier for electrons between insulators was no better than predicting none.", "caveats": ["By our own rule, a cell is partly crystallised if its cations' strongest Bragg peak is over half a perfect crystal's. Glassy ones have 0.15 to 0.4 of it, and some lie between.", "The hybrid's gaps of these glasses can miss those of real films by about 2 eV either way. Silica's is 9.9 eV against a measured 8.9 (Afanas'ev and Stesmans, 2000), and MgO's barriers on GaN are 2.3 eV for holes and 0.1 for electrons, against a measured 1.2 and 2.8 (Supardan and colleagues, 2019)."], "quench_ps": 14.1, "partly_crystallised": false, "density_g_cm3": 4.602, "optical_permittivity_zz": 2.588, "gap_ev": {"r2scan": 5.239, "hse06": 6.454, "dielectric_dependent_pbe0": 8.631, "dielectric_dependent_pbe0_with_vibrations": 8.518}, "cations": {"Hf": {"anions_around": 5.875, "median_bond_angstrom": 2.089}, "P": {"anions_around": 4.0, "median_bond_angstrom": 1.529}}, "largest_force_left_ev_angstrom": 0.027, "structure_from_learned_potential": {"lattice_angstrom": [[11.878, 0.0, 0.0], [0.0, 11.878, 0.0], [0.0, 0.0, 11.878]], "sites_fractional": [["O", 0.6858, 0.1688, 0.7074], ["Hf", 0.238, 0.148, 0.6124], ["P", 0.69, 0.0827, 0.6098], ["O", 0.2736, 0.039, 0.7561], ["Hf", 0.4676, 0.0121, 0.5778], ["O", 0.0119, 0.7162, 0.7063], ["O", 0.4219, 0.1659, 0.6404], ["Hf", 0.5198, 0.5236, 0.8246], ["O", 0.3347, 0.7899, 0.4771], ["O", 0.9393, 0.3136, 0.6078], ["P", 0.1041, 0.1522, 0.3769], ["O", 0.3678, 0.5551, 0.5314], ["O", 0.2115, 0.084, 0.0772], ["O", 0.052, 0.246, 0.912], ["O", 0.303, 0.0082, 0.5279], ["P", 0.2228, 0.9413, 0.8155], ["O", 0.4166, 0.4281, 0.9245], ["O", 0.1984, 0.1998, 0.4548], ["P", 0.115, 0.6551, 0.32], ["O", 0.477, 0.5291, 0.1695], ["O", 0.7836, 0.01, 0.928], ["Hf", 0.9105, 0.1387, 0.9204], ["O", 0.0995, 0.8337, 0.5425], ["O", 0.3645, 0.2614, 0.0485], ["O", 0.4359, 0.4277, 0.6918], ["O", 0.6629, 0.914, 0.0676], ["O", 0.9216, 0.119, 0.7636], ["O", 0.3043, 0.3591, 0.2546], ["O", 0.2228, 0.5744, 0.3406], ["O", 0.8695, 0.4596, 0.7841], ["P", 0.1227, 0.0038, 0.0355], ["P", 0.6764, 0.6472, 0.6081], ["P", 0.8417, 0.7036, 0.0139], ["O", 0.3034, 0.8684, 0.8819], ["O", 0.6968, 0.3579, 0.5573], ["O", 0.4675, 0.3607, 0.504], ["O", 0.0915, 0.6461, 0.9255], ["P", 0.7341, 0.4454, 0.4699], ["O", 0.1001, 0.4352, 0.8296], ["Hf", 0.3154, 0.5158, 0.1917], ["O", 0.4973, 0.9851, 0.4089], ["O", 0.5554, 0.7594, 0.1656], ["O", 0.5215, 0.6688, 0.9426], ["O", 0.8063, 0.067, 0.5591], ["O", 0.6118, 0.3649, 0.7832], ["P", 0.433, 0.9993, 0.3], ["Hf", 0.2824, 0.2118, 0.1949], ["O", 0.8088, 0.2642, 0.9509], ["O", 0.7813, 0.7981, 0.9361], ["P", 0.1279, 0.3111, 0.8328], ["Hf", 0.4607, 0.8077, 0.8526], ["O", 0.124, 0.2054, 0.2605], ["P", 0.7112, 0.909, 0.942], ["P", 0.1129, 0.7673, 0.6494], ["O", 0.4199, 0.6607, 0.7647], ["Hf", 0.9531, 0.1434, 0.6017], ["O", 0.523, 0.9663, 0.2047], ["O", 0.4035, 0.1221, 0.2732], ["P", 0.5425, 0.8738, 0.1138], ["O", 0.2623, 0.6554, 0.1168], ["O", 0.2635, 0.3894, 0.5704], ["O", 0.989, 0.1726, 0.4274], ["O", 0.6305, 0.9722, 0.6373], ["O", 0.5737, 0.7188, 0.5694], ["P", 0.9716, 0.4215, 0.5497], ["Hf", 0.7509, 0.3944, 0.8707], ["O", 0.1311, 0.9885, 0.8976], ["O", 0.1506, 0.7778, 0.3083], ["Hf", 0.5904, 0.6053, 0.0804], ["O", 0.6147, 0.8923, 0.8609], ["O", 0.1426, 0.2558, 0.7188], ["P", 0.386, 0.4311, 0.5716], ["Hf", 0.1738, 0.5333, 0.514], ["O", 0.7534, 0.661, 0.0964], ["Hf", 0.4103, 0.7195, 0.5996], ["Hf", 0.1154, 0.7136, 0.0713], ["Hf", 0.5651, 0.2827, 0.6371], ["O", 0.6443, 0.4953, 0.9579], ["O", 0.003, 0.0491, 0.0419], ["O", 0.6352, 0.5815, 0.7143], ["O", 0.0616, 0.4101, 0.4586], ["Hf", 0.9948, 0.5714, 0.8068], ["O", 0.0949, 0.0653, 0.608], ["O", 0.2538, 0.3043, 0.8804], ["P", 0.3233, 0.3604, 0.9784], ["O", 0.7849, 0.7022, 0.6232], ["O", 0.2031, 0.6725, 0.631], ["O", 0.7225, 0.4233, 0.3503], ["O", 0.0335, 0.5079, 0.6282], ["Hf", 0.2155, 0.8946, 0.4226], ["O", 0.1236, 0.0246, 0.3624], ["O", 0.4367, 0.8701, 0.6876], ["O", 0.3309, 0.9258, 0.289], ["O", 0.9393, 0.759, 0.0705], ["O", 0.4594, 0.8814, 0.0199], ["O", 0.1383, 0.8845, 0.0781], ["O", 0.6029, 0.1402, 0.5274], ["O", 0.6729, 0.5584, 0.5053], ["O", 0.0552, 0.6341, 0.4315], ["O", 0.8698, 0.614, 0.9275], ["O", 0.1598, 0.8564, 0.7381], ["O", 0.0569, 0.6197, 0.2117], ["O", 0.2486, 0.4367, 0.0485], ["O", 0.8629, 0.4783, 0.5046]]}, "structure_after_r2scan": {"lattice_angstrom": [[12.042, -0.277, -0.363], [-0.277, 11.605, -0.192], [-0.363, -0.192, 11.648]], "sites_fractional": [["O", 0.704, 0.1895, 0.7076], ["Hf", 0.2416, 0.143, 0.6091], ["P", 0.6958, 0.0948, 0.6105], ["O", 0.2805, 0.0406, 0.7589], ["Hf", 0.4711, 0.0152, 0.5838], ["O", 0.0118, 0.7119, 0.6784], ["O", 0.4305, 0.1681, 0.6486], ["Hf", 0.5259, 0.5249, 0.8362], ["O", 0.3385, 0.7762, 0.4683], ["O", 0.923, 0.3011, 0.5876], ["P", 0.1007, 0.1321, 0.3653], ["O", 0.3617, 0.5403, 0.5235], ["O", 0.213, 0.0887, 0.0629], ["O", 0.0487, 0.2578, 0.9059], ["O", 0.3051, 0.003, 0.5243], ["P", 0.2268, 0.9372, 0.8095], ["O", 0.4198, 0.4137, 0.9156], ["O", 0.1977, 0.1884, 0.4464], ["P", 0.1063, 0.633, 0.307], ["O", 0.464, 0.5327, 0.181], ["O", 0.7871, 0.0075, 0.9372], ["Hf", 0.9037, 0.1477, 0.9147], ["O", 0.1068, 0.8194, 0.5163], ["O", 0.3619, 0.2606, 0.0539], ["O", 0.4518, 0.428, 0.6855], ["O", 0.6678, 0.9216, 0.0807], ["O", 0.9226, 0.1091, 0.7596], ["O", 0.2836, 0.3634, 0.2528], ["O", 0.2192, 0.5689, 0.3387], ["O", 0.8747, 0.4814, 0.7866], ["P", 0.1199, 0.0045, 0.02], ["P", 0.6921, 0.6791, 0.651], ["P", 0.8302, 0.6955, 0.0535], ["O", 0.3037, 0.8634, 0.8789], ["O", 0.6837, 0.393, 0.5529], ["O", 0.4566, 0.3445, 0.4965], ["O", 0.0702, 0.6562, 0.9196], ["P", 0.7337, 0.4897, 0.4834], ["O", 0.1182, 0.4374, 0.8123], ["Hf", 0.3051, 0.5195, 0.1849], ["O", 0.4958, 0.9832, 0.4132], ["O", 0.5467, 0.7758, 0.1789], ["O", 0.5109, 0.6698, 0.9574], ["O", 0.8027, 0.0713, 0.5536], ["O", 0.6292, 0.3841, 0.7926], ["P", 0.4341, 0.0041, 0.2998], ["Hf", 0.2754, 0.2082, 0.1971], ["O", 0.8198, 0.2861, 0.9482], ["O", 0.7808, 0.7896, 0.963], ["P", 0.1265, 0.3078, 0.822], ["Hf", 0.4595, 0.8056, 0.8567], ["O", 0.1154, 0.1871, 0.2484], ["P", 0.7157, 0.9024, 0.9555], ["P", 0.1158, 0.758, 0.6271], ["O", 0.4244, 0.6547, 0.7586], ["Hf", 0.9629, 0.1317, 0.5998], ["O", 0.5268, 0.9896, 0.2076], ["O", 0.3985, 0.1278, 0.2846], ["P", 0.546, 0.8884, 0.1202], ["O", 0.2534, 0.661, 0.1139], ["O", 0.2642, 0.3714, 0.5788], ["O", 0.9896, 0.1462, 0.4171], ["O", 0.633, 0.9856, 0.6463], ["O", 0.584, 0.6963, 0.5715], ["P", 0.9634, 0.4033, 0.5236], ["Hf", 0.7658, 0.4317, 0.8973], ["O", 0.1304, 0.9775, 0.8829], ["O", 0.1355, 0.7608, 0.2882], ["Hf", 0.5809, 0.6129, 0.104], ["O", 0.6187, 0.8788, 0.8687], ["O", 0.1206, 0.2441, 0.7049], ["P", 0.3855, 0.4175, 0.5673], ["Hf", 0.1731, 0.5127, 0.5022], ["O", 0.7415, 0.6782, 0.1395], ["Hf", 0.4236, 0.7103, 0.5927], ["Hf", 0.1048, 0.7143, 0.0759], ["Hf", 0.5762, 0.295, 0.64], ["O", 0.6343, 0.5013, 0.9842], ["O", 0.0055, 0.0527, 0.022], ["O", 0.6506, 0.6063, 0.7513], ["O", 0.0546, 0.384, 0.4404], ["Hf", 0.0121, 0.5666, 0.7814], ["O", 0.1009, 0.051, 0.6007], ["O", 0.2513, 0.2878, 0.8685], ["P", 0.3258, 0.3519, 0.9715], ["O", 0.7634, 0.78, 0.6866], ["O", 0.1984, 0.6576, 0.6194], ["O", 0.6779, 0.5188, 0.3744], ["O", 0.0292, 0.4943, 0.6071], ["Hf", 0.2248, 0.8817, 0.4064], ["O", 0.1241, 0.0038, 0.3471], ["O", 0.4431, 0.866, 0.6857], ["O", 0.3357, 0.9199, 0.2746], ["O", 0.9367, 0.7525, 0.1042], ["O", 0.4648, 0.895, 0.019], ["O", 0.1303, 0.8882, 0.0726], ["O", 0.6056, 0.15, 0.5277], ["O", 0.7618, 0.5942, 0.5731], ["O", 0.0491, 0.6106, 0.4166], ["O", 0.8443, 0.5866, 0.9826], ["O", 0.1702, 0.8515, 0.7167], ["O", 0.0563, 0.5818, 0.1934], ["O", 0.2532, 0.4369, 0.0299], ["O", 0.8606, 0.4558, 0.4607]]}, "run_times": ["r²SCAN and HSE06 on the channel's crystal in our DFT code (8 atoms): 8 s on 16 vCPUs (Intel Xeon).", "melt, quench and vibrations of the glass with PET-MAD, 6 runs (104 atoms): 1,494 to 1,848 s each on 4 vCPUs (AMD EPYC).", "r²SCAN relaxation of the glass in our DFT code, 6 runs (104 atoms): 165 to 645 s each on 16 vCPUs (AMD EPYC, Intel Xeon).", "levels of the glass in our DFT code, once with HSE06 and twice with dielectric-dependent PBE0, 6 runs (104 atoms): 415 to 674 s each on 16 vCPUs (AMD EPYC, Intel Xeon).", "melt and quench of the insulator on the channel with PET-MAD, 10 runs (284 atoms): 858 to 2,863 s each on 16 vCPUs (AMD EPYC, Intel Xeon).", "r²SCAN relaxation of the stack in our DFT code, 10 runs (380 atoms): 265 to 734 s each on 16 vCPUs (AMD EPYC, Intel Xeon)."]}